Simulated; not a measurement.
{"formula": "Mg4SnSe6", "space_group": "Cc", "property": "point defect", "of": {"defect": "Pm on Mg's site", "site": ["Mg", "4a", 0.1253, 0.1031, 0.7897]}, "method": {"name": "HSE06 supercell at one k-point, with the atoms held where r²SCAN+rVV10 left them after a search in PBEsol, and corrected for its size, with the 4f electrons of Pm held in the core, as many as Pm³⁺ has", "program": "VASP 6.6.1, with our DFT code for the band gap and the permittivities, and pydefect 0.10.1 for the correction", "known_error": "This sort of defect wasn't checked systematically, but donors' levels deeper than 0.1 eV were 0.3 eV from measured ones on average, and anion vacancies' 0.5 eV; any level at which the 4f shell of Pm gains or loses an electron is missing, and so is any charge that needs one."}, "notes": ["Charges from +1 to −1 were calculated, in a supercell of 66 atoms whose images lie 12.8 Å apart. There, at one mean-value k-point, away from Γ, VASP relaxed 13 defect structures with PBEsol, and then, with r²SCAN+rVV10, the best at each charge that the defect held. A relaxation stops, often at its first step in the second functional, once it is predicted to gain under 4 meV more in the first or 8 meV in the second, and that gain is counted. One that runs out of steps may have up to 50 meV left. The size correction (after Kumagai and Oba) uses a static permittivity of 9.3 to 11.1 by axis. Of three sites it is on the one that is lowest at a charge of +1, by 0.25 and 0.25 eV in PBEsol. Its other charges were started only there, and on another site its levels may differ. Of the four sites that Mg has, only three were calculated.", "The 4f electrons of Pm are held in the core, so any band edge, level or trapping that they would bring is left out.", "This Pm has its usual valence at a charge of +1, so at −1 the last electrons may be trapped on the host's atoms beside it. Only the nearest neighbours are listed, so longer bonds may be left out.", "The remaining notes are on the crystal's structure and ground state.", "The gap in r²SCAN+rVV10 is typically 20 to 30% too narrow, by our tests."], "caution": "Some of these results are doubtful; see the notes after them.", "values": {"host_band_gap_eV": 2.68, "stable_charges": null, "transition_levels": [{"charges": "+1/-1", "above_valence_band_eV": null, "below_conduction_band_eV": null}]}, "structure": {"cell": {"a": 12.886, "b": 7.339, "c": 13.01, "beta": 108.16}, "sites": [["Mg", "4a", 0, 0.1007, 0], ["Mg", "4a", 0.1253, 0.1031, 0.7897], ["Mg", "4a", 0.152, 0.3814, 0.4848], ["Mg", "4a", 0.3499, 0.1494, 0.1223], ["Sn", "4a", 0.4153, 0.2772, 0.7435], ["Se", "4a", 0.0331, 0.2228, 0.5891], ["Se", "4a", 0.1172, 0.2661, 0.2883], ["Se", "4a", 0.1707, 0.266, 0.9825], ["Se", "4a", 0.3288, 0.0164, 0.8035], ["Se", "4a", 0.345, 0.2156, 0.5418], ["Se", "4a", 0.3928, 0.4018, 0.2919]], "relaxed_in": "r²SCAN+rVV10", "starting_structure": "a calculated one from the Alexandria database"}, "ground_state": {"method": "r²SCAN+rVV10", "program": "our DFT code", "energy_above_hull_meV_per_atom": 100, "magnetic_order": "none"}, "notes_on_the_results": {"notes": ["VASP then ran HSE06 on four of the defect's structures and on the perfect cell, with the atoms held. Those are the states that were stable in r²SCAN or might become so, and the hybrid hasn't tested any other charge. The valence-band top is the perfect cell's highest level, moved by r²SCAN's step from its k-point to the true top, and the gap of 2.7 eV is HSE06's by our DFT code. These values leave out spin–orbit coupling, which narrows the ground state's gap by 0.07 eV.", "As the Fermi level rises through the gap, the defect's charge seems to go from +1 to −1. (+1/−1) isn't settled: at a charge of 0, the study in r²SCAN, with self-interaction taken out, traps its electron, and the hybrid binds it less than that study does, and by under 0.6 eV if at all, on a structure from that study. Whatever that state's energy, the charges +1 and −1 cross 2.24 eV above the valence-band top and 0.44 eV below the conduction-band bottom, so the donor level is at least that deep. The charge of −1 may not be stable at all, since the state at a charge of 0 may lie lower.", "Counting from the valence-band top, the study from r²SCAN+rVV10's energies, in the same gap, has (+1/0) at 2.13 eV; (0/−1) at 2.18 eV. That study's energy at a charge of 0 isn't plain r²SCAN's, whose self-interaction tends to spread a carrier. The trapped electron's energy is taken from its orbital, as calculated in the same structure without that carrier. Not all of that study's levels are settled.", "At a charge of +1, it has 5 Se at 2.87 to 3.02 Å, where Mg had 5 Se at 2.65 to 3.00 Å. At a charge of −1, it has 5 Se at 2.75 to 2.95 Å, where Mg had 5 Se at 2.65 to 3.00 Å, and one Mg atom has moved 0.9 Å towards the defect's site.", "With self-interaction taken out, the study in r²SCAN traps an electron 0.55 eV from the conduction-band bottom, at a charge of 0. Methods can differ by half an eV or more on such a carrier, even on one structure.", "These further numbers aren't settled. A state at a charge of 0 isn't counted, since a carrier is bound less than in r²SCAN with its self-interaction taken out. If it is counted, then by HSE06's own states, at +1, 0 and −1, the metastable (+1/0) lies 0.21 eV below the conduction-band bottom.", "HSE06 often makes so wide a gap too narrow, by a few tenths of an eV or, in the widest, by over 2 eV, so levels may lie further from one edge or both than is given, and one just inside the true gap may be missed."]}, "run_times": {"this_property": ["Our DFT code, r²SCAN single point (22 atoms, 18 k-points): 14 s on 4 vCPUs (AMD EPYC).", "Our DFT code, r²SCAN single point (22 atoms, 64 k-points): 22 s on 16 vCPUs (Intel Xeon).", "Our DFT code, r²SCAN single point with band energies, 4 runs (22 atoms): from 17 s (32 k-points, bands at 4 k-points) to 44 s (18 k-points, bands at 61 k-points) on 16 vCPUs (Intel Xeon), summing to 1.9 min.", "Our DFT code, HSE06 single point with band energies (22 atoms, 18 k-points, bands at 1 k-point): 2.5 min on 32 vCPUs (Intel Xeon).", "Our DFT code, r²SCAN DFPT Γ-point phonons, permittivity and Born charges with their ground state (22 atoms, 30 k-points, further k-points of its own for the field's response): 5.4 min on 16 vCPUs (Intel Xeon).", "pydefect, finite-size charge corrections, 17 runs: 2 to 5 s each on 4 vCPUs (Intel Xeon), summing to 45 s.", "Its runs, timed or not, include those on the perfect crystal, and the semilocal search for the defect's structures."]}}